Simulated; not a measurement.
{"formula": "MgPt2Ga", "space_group": "I4/mmm", "property": "relaxed structure and formation energy", "method": {"name": "r²SCAN", "program": "our DFT code", "known_error": "On alloys and other crystals with few anions or none in our tests, it missed measured formation enthalpies by 0.05 eV per atom and volumes by 1.5% on average. Its competing phases and elements may have used any of our builds. Put on one zero, their energies agreed within 0.13 meV per atom in nine of ten, but about one magnetic run in fifty ended in another state."}, "notes": ["The values with spin–orbit coupling rest on a further run, with no atom moved. All the others leave it out. In our tests on six compounds, our DFT code and VASP differed by 0.01 eV per atom on average in the coupling's effect on the formation energy.", "The hull is built from a list of measured and predicted phases of these elements, in the same method. Most of those were relaxed by a learned potential and then loosely by DFT, which in a few left the potential's cell as it was.", "In our tests the cohesive energies of 22 transition metals missed by 0.4 eV per atom on average, and a compound carries its elements' errors in proportion.", "The states at the Fermi level are averaged over about 0.1 eV.", "The formation energy is relative to hcp Mg, fcc Pt and α-Ga."], "caution": "Some of these results are doubtful; see the notes after them.", "values": {"formation_energy_eV_per_atom": -0.8, "energy_above_hull_meV_per_atom": 20, "cohesive_energy_eV_per_atom": 4.78, "band_gap_eV": 0.0, "states_at_fermi_level_per_eV_per_atom": 0.2, "unenhanced_sommerfeld_coefficient_mJ_per_K2_per_mol_of_atoms": 0.46, "density_g_per_cm3": 13.46, "volume_Å3_per_atom": 14.93, "magnetic_order": "none", "formation_energy_with_spin_orbit_eV_per_atom": -0.766, "band_gap_with_spin_orbit_eV": 0.0, "states_at_fermi_level_with_spin_orbit_per_eV_per_atom": 0.21, "dimensions_of_bonding": 3, "is_polar": false, "nearest_neighbours_Å": {"Mg–Pt": 2.72, "Pt–Ga": 2.72}, "neighbours": {"Mg": "8 Pt at 2.72 Å and 4 Ga at 2.87 Å [cuboctahedron]", "Pt": "4 Mg at 2.72 Å, 4 Ga at 2.72 Å and 4 Pt at 2.87 Å [cuboctahedron]", "Ga": "8 Pt at 2.72 Å and 4 Mg at 2.87 Å [cuboctahedron]"}, "lowest_mixture_of_other_formulas": [{"formula": "Mg3Pt4Ga", "space_group": "I4/mmm", "share_of_atoms": 0.667, "formation_energy_eV_per_atom": -0.876, "structure_is_from": "Alexandria"}, {"formula": "PtGa", "space_group": "P6_3/mmc", "share_of_atoms": 0.333, "formation_energy_eV_per_atom": -0.708, "structure_is_from": "Alexandria"}], "energy_above_that_mixture_meV_per_atom": 20}, "structure": {"cell": {"a": 4.057, "c": 7.258}, "sites": [["Mg", "2a", 0, 0, 0], ["Pt", "4d", 0, 0.5, 0.25], ["Ga", "2b", 0, 0, 0.5]], "relaxed_in": "r²SCAN", "before_relaxation": {"source": "a calculated one from the Alexandria database", "space_group": "Fmmm", "cell": {"a": 5.797, "b": 6.348, "c": 6.698}, "sites": [["Mg", "4a", 0, 0, 0], ["Pt", "8f", 0.25, 0.25, 0.25], ["Ga", "4b", 0, 0, 0.5]]}}, "notes_on_the_results": {"notes": ["DFT reaches this structure both by itself and after a learned potential has taken the relaxation's first steps. No distortion of lower symmetry was looked for, except any that an order of spins or orbitals brings, so the crystal may be unstable against one.", "The crystal's relaxation began in space group Fmmm with 4 atoms in the primitive cell, and ended within 0.03 Å of the higher symmetry of space group I4/mmm.", "Another structure of this formula, one from OQMD in space group P4/mmm, lies 14 meV per atom below the crystal. That structure has a formation energy of −0.815 eV per atom and 14.9 Å³ per atom, and is listed with 4 atoms in its primitive cell. On its own mesh of k-points, that structure's gap is zero in r²SCAN.", "No lower state came from starting with parallel spins."]}, "run_times": {"relaxation_and_ground_state": ["The learned potential PET-MAD, first guess at the structure, which DFT may not use (4 atoms): 10 s on 4 vCPUs (Intel Xeon).", "Our DFT code, r²SCAN single point, 5 runs (4 atoms): from 5 s (144 k-points, spin-polarised) to 8 s (576 k-points, spin-polarised, light settings) on 4 vCPUs, summing to 31 s.", "Our DFT code, r²SCAN relaxation, 3 runs (4 atoms): from 8 s (245 k-points, 2 steps) to 19 s (245 k-points, 9 steps) on 4 vCPUs, summing to 37 s.", "Our DFT code, r²SCAN relaxation (4 atoms, 3,456 k-points, 5 steps): 10 s on 16 vCPUs (Intel Xeon).", "Our DFT code, r²SCAN single point with band energies (4 atoms, 800 k-points, bands at 301 k-points): 9 s on 4 vCPUs (AMD EPYC).", "Our DFT code, r²SCAN single point with density of states (4 atoms, 14×14×14 k-mesh): 23 s on 4 vCPUs (Intel Xeon).", "Our DFT code, r²SCAN+SOC single point with density of states (4 atoms, 14×14×14 k-mesh): 10 s on 16 vCPUs (AMD EPYC).", "Together these used 13 vCPU-minutes."]}}